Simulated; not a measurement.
{"formula": "Ti2Sn3O10", "space_group": "Cmm2", "property": "electric field gradients and quadrupole couplings", "method": {"name": "r²SCAN", "program": "dft", "known_error": "In our tests on 74 crystals, 83 quadrupole couplings of various elements lay typically 10% from the measured ones, and within 25% four times in five, though small ones can be far off."}, "notes": ["The gradients are for atoms at rest. Vzz is the tensor's principal value of largest size. A coupling is the size of eQVzz/h, for the isotope's tabulated quadrupole moment Q (Stone, IAEA, INDC(NDS)-0833, 2021). A site's number counts its element's sites in the structure's order.", "Spin–orbit coupling is left out, which can move the gradients at and beside Sn. In our tests it moved some heavy elements' by next to nothing, and Bi's in Bi₂Se₃ by over half.", "The remaining notes are on the crystal's structure and ground state.", "The gap in r²SCAN is typically 20 to 30% too narrow, by our tests."], "caution": "Some of these results are doubtful; see the notes after them.", "structure": {"cell": {"a": 6.634, "b": 6.643, "c": 15.552}, "sites": [["Ti", "2a", 0, 0, 0], ["Ti", "2a", 0, 0, 0.1942], ["Ti", "2a", 0, 0, 0.5923], ["Ti", "2b", 0, 0.5, 0.4989], ["Sn", "2a", 0, 0, 0.3975], ["Sn", "2a", 0, 0, 0.7962], ["Sn", "2b", 0, 0.5, 0.0977], ["Sn", "2b", 0, 0.5, 0.2973], ["Sn", "2b", 0, 0.5, 0.692], ["Sn", "2b", 0, 0.5, 0.8984], ["O", "4d", 0.297, 0, 0.1965], ["O", "4d", 0.2971, 0, 0.9987], ["O", "4d", 0.3008, 0, 0.5899], ["O", "4d", 0.3058, 0, 0.7954], ["O", "4d", 0.3085, 0, 0.4012], ["O", "4e", 0, 0.1869, 0.0973], ["O", "4e", 0, 0.1912, 0.2928], ["O", "4e", 0, 0.191, 0.6906], ["O", "4e", 0, 0.1909, 0.9018], ["O", "4e", 0, 0.1989, 0.5008]], "relaxed_in": "r²SCAN", "starting_structure": "a calculated one from the Materials Project"}, "values": {"sites": {"Ti1": {"Vzz_1e21_V_per_m2": 2.77, "asymmetry": 0.39, "Vzz_axis": "along b", "isotope": "49Ti", "quadrupole_coupling_size_MHz": 16.5, "highest_NQR_line_MHz": 3.49}, "Ti2": {"Vzz_1e21_V_per_m2": 2.75, "asymmetry": 0.37, "Vzz_axis": "along b", "isotope": "49Ti", "quadrupole_coupling_size_MHz": 16.4, "highest_NQR_line_MHz": 3.47}, "Ti3": {"Vzz_1e21_V_per_m2": -2.22, "asymmetry": 0.05, "Vzz_axis": "along c", "isotope": "49Ti", "quadrupole_coupling_size_MHz": 13.2, "highest_NQR_line_MHz": 2.84}, "Ti4": {"Vzz_1e21_V_per_m2": -2.16, "asymmetry": 0.23, "Vzz_axis": "along c", "isotope": "49Ti", "quadrupole_coupling_size_MHz": 12.9, "highest_NQR_line_MHz": 2.75}, "Sn1": {"Vzz_1e21_V_per_m2": 5.41, "asymmetry": 0.09}, "Sn2": {"Vzz_1e21_V_per_m2": 7.21, "asymmetry": 0.17}, "Sn3": {"Vzz_1e21_V_per_m2": -6.11, "asymmetry": 0.75}, "Sn4": {"Vzz_1e21_V_per_m2": 5.06, "asymmetry": 0.4}, "Sn5": {"Vzz_1e21_V_per_m2": 5.37, "asymmetry": 0.21}, "Sn6": {"Vzz_1e21_V_per_m2": 5.34, "asymmetry": 0.47}, "O1": {"Vzz_1e21_V_per_m2": -8.14, "asymmetry": 0.19, "isotope": "17O", "quadrupole_coupling_size_MHz": 5.04, "highest_NQR_line_MHz": 1.5}, "O2": {"Vzz_1e21_V_per_m2": -8.14, "asymmetry": 0.18, "isotope": "17O", "quadrupole_coupling_size_MHz": 5.04, "highest_NQR_line_MHz": 1.5}, "O3": {"Vzz_1e21_V_per_m2": -5.4, "asymmetry": 0.89, "isotope": "17O", "quadrupole_coupling_size_MHz": 3.35, "highest_NQR_line_MHz": 0.901}, "O4": {"Vzz_1e21_V_per_m2": -10.0, "asymmetry": 0.15, "isotope": "17O", "quadrupole_coupling_size_MHz": 6.22, "highest_NQR_line_MHz": 1.86}, "O5": {"Vzz_1e21_V_per_m2": -7.17, "asymmetry": 0.74, "isotope": "17O", "quadrupole_coupling_size_MHz": 4.44, "highest_NQR_line_MHz": 1.23}, "O6": {"Vzz_1e21_V_per_m2": 5.14, "asymmetry": 0.92, "isotope": "17O", "quadrupole_coupling_size_MHz": 3.18, "highest_NQR_line_MHz": 0.853}, "O7": {"Vzz_1e21_V_per_m2": -7.72, "asymmetry": 0.54, "isotope": "17O", "quadrupole_coupling_size_MHz": 4.78, "highest_NQR_line_MHz": 1.36}, "O8": {"Vzz_1e21_V_per_m2": -7.29, "asymmetry": 0.69, "isotope": "17O", "quadrupole_coupling_size_MHz": 4.51, "highest_NQR_line_MHz": 1.26}, "O9": {"Vzz_1e21_V_per_m2": -7.64, "asymmetry": 0.53, "isotope": "17O", "quadrupole_coupling_size_MHz": 4.73, "highest_NQR_line_MHz": 1.35}, "O10": {"Vzz_1e21_V_per_m2": -5.5, "asymmetry": 0.84, "isotope": "17O", "quadrupole_coupling_size_MHz": 3.4, "highest_NQR_line_MHz": 0.924}}}, "ground_state": {"method": "r²SCAN", "program": "dft", "energy_above_hull_meV_per_atom": 32, "magnetic_order": "none"}, "notes_on_the_results": {"notes": ["Where the asymmetry is near 1, Vzz's sign and axis say little."]}, "run_times": {"this_property": ["r²SCAN single point with electric field gradients (30 atoms, 120 k-points): 19 s on 16 vCPUs (AMD EPYC)."]}}